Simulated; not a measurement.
{"formula": "Ga4SnSe7", "space_group": "Pc", "property": "the gap and the moments in a hybrid functional", "method": {"name": "a hybrid functional, starting from the crystal as relaxed in r²SCAN+rVV10", "program": "dft", "settings": {"hybrid": "r2SCANh"}, "run_in": "r²SCANh", "as_run": ["The DFT code calculated the crystal as relaxed in r²SCAN+rVV10, with no atom moved, in r²SCANh, which has 10% exact exchange at every range, with the rest of exchange and correlation from r²SCAN."], "in_general": "Bands and any moments are made self-consistent in the hybrid from the ground state's magnetic order, with atoms held and without spin–orbit coupling. The less a crystal screens, the more exact exchange it needs. In our tests against 125 nonmagnetic solids' measured gaps, HSE06 was mostly nearer where PBE0 gave under 5 eV, which averaged 0.5 too wide. PBE0 was nearer above. Beyond 6.5 eV both fell short. The DFT code gives the levels and the moments, and our own scripts find the band edges among them."}, "notes": ["The DFT code calculated the crystal as relaxed in r²SCAN+rVV10, with no atom moved, in r²SCANh, which has 10% exact exchange at every range, with the rest of exchange and correlation from r²SCAN."], "structure": {"cell": {"a": 7.592, "b": 6.676, "c": 13.044, "beta": 106.78}, "sites": [["Ga", "2a", 0, 0.0614, 0], ["Ga", "2a", 0.2489, 0.4238, 0.5076], ["Ga", "2a", 0.3726, 0.2476, 0.2429], ["Ga", "2a", 0.5031, 0.073, 0.0028], ["Sn", "2a", 0.847, 0.3685, 0.1936], ["Se", "2a", 0.0909, 0.0583, 0.194], ["Se", "2a", 0.2115, 0.2444, 0.9232], ["Se", "2a", 0.3727, 0.413, 0.695], ["Se", "2a", 0.487, 0.2683, 0.4393], ["Se", "2a", 0.6096, 0.0537, 0.1965], ["Se", "2a", 0.7293, 0.2676, 0.9535], ["Se", "2a", 0.9539, 0.2745, 0.4344]], "relaxed_in": "r²SCAN+rVV10", "starting_structure": "a measured one from the Crystallography Open Database"}, "values": {"band_gap_by_r²SCANh_in_eV": 2.69}, "notes_on_the_results": {"notes": ["Band gap (r²SCANh): 2.69 eV, indirect, from the zone-boundary point k = (0.5, 0, 0) to Γ. The least direct gap is 2.79 eV, at Γ. r²SCAN+rVV10's own gap is 2.14 eV, and its least direct gap is 2.21 eV. Here k is in the reciprocal axes of the conventional cell."]}, "run_times": {"this_calculation": ["r²SCANh single point with band energies (24 atoms, 18 k-points, bands at 8 k-points): 2.5 min on 32 vCPUs (AMD EPYC)."]}}